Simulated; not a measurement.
{"formula": "Sr3ZnNb2O9", "space_group": "P-3m1", "property": "orbital make-up of the electronic states", "method": {"name": "r²SCAN, with Löwdin's projections of the states", "program": "our DFT code", "known_error": "In our tests on 61 crystals, our DFT code and VASP agreed within 0.05 eV on a centre and 1 point on a share nine times in ten, but another choice of orbitals often changes a share by 10 to 60% of itself, and typically moves a centre by 0.1 eV, or by 0.3 for an early metal's d and 0.7 for a metal's p."}, "notes": ["Our DFT code projects the states on free atoms' orbitals, made orthogonal by Löwdin's method, and our own script averages over energy, so counts and shares are approximate.", "A shell's centre is the mean energy of the middle 80% of its filled states, over all its element's atoms, and its marks are the means around their 10% and 90% points. Its count includes its share of the bonds, so a formally empty shell has one too.", "What a shell has below the lowest energy that is counted, as in the 2s bands of N, O and F, is left out, so its count can be short.", "In our tests against measurement (in arXiv:1505.05245 and arXiv:2007.11150), r²SCAN put the d states of Zn and Cd 1.6 to 3.2 eV too high.", "Energies are from the valence-band top, and states are counted down to −12 eV, or −17 for Zn 3d. A shell may have gaps between its marks, so its centre is a mean and needn't be a level. Weight in a distant band can pull a mark far out, and the centre too.", "The shares of the highest filled and the lowest empty state are means over any states that are degenerate with them. Those within 0.3 eV can differ, since a flatter band nearby can outweigh that state.", "The rest of the states lies in shells that aren't named, such as most elements' outer s, or in no orbital, as between the atoms. Most metals' empty p shells aren't projected on, so their neighbours' counts and shares take in part of that weight.", "The empty d shell of Sr is projected on for the shares, and not for the counts.", "The d shell of Sr is wide enough to take in part of the neighbours' states, so its weight in the filled states can be too high.", "The remaining notes are on the crystal's structure and ground state.", "In a wide-gap oxide of Ti, V, Nb, Ta, Mo or W, the gap in r²SCAN is typically 0 to 15% below the measured edge of absorption, by our tests."], "structure": {"cell": {"a": 5.671, "c": 6.971}, "sites": [["Sr", "1a", 0, 0, 0], ["Sr", "2d", "1/3", "2/3", 0.3349], ["Zn", "1b", 0, 0, 0.5], ["Nb", "2d", "1/3", "2/3", 0.8208], ["O", "3e", 0.5, 0, 0], ["O", "6i", 0.1697, 0.8303, 0.6733]], "relaxed_in": "r²SCAN", "starting_structure": "a calculated one from the Materials Project"}, "values": {"filled_shells": {"Zn 3d": {"electrons_per_atom": 9.9, "centre_eV": -3.73, "lower_mark_eV": -4.9, "upper_mark_eV": -1.1}, "Nb 4d": {"electrons_per_atom": 2.6, "centre_eV": -3.73, "lower_mark_eV": -5.0, "upper_mark_eV": -2.2}, "O 2p": {"electrons_per_atom": 5.1, "centre_eV": -2.2, "lower_mark_eV": -4.5, "upper_mark_eV": -0.5}}, "shares_within_0.3_eV_of_the_valence_band_top_percent": {"O 2p": 81, "Zn 3d": 14, "Nb 4d": 1, "Sr 4d": 1, "the rest": 3}, "shares_within_0.3_eV_of_the_conduction_band_bottom_percent": {"Nb 4d": 71, "O 2p": 17, "Sr 4d": 7, "the rest": 5}, "shares_of_the_highest_filled_state_percent": {"O 2p": 76, "Zn 3d": 20, "Nb 4d": 1, "the rest": 4}, "shares_of_the_lowest_empty_state_percent": {"Nb 4d": 70, "O 2p": 15, "Sr 4d": 6, "Zn 3d": 1, "the rest": 8}}, "ground_state": {"method": "r²SCAN", "program": "our DFT code", "energy_above_hull_meV_per_atom": 0, "magnetic_order": "none"}, "run_times": {"this_property": ["Our DFT code, r²SCAN single point with density of states, 2 runs (15 atoms, 100 k-points, 968-point k-mesh for the density of states): 12 to 13 s each on 16 vCPUs (AMD EPYC).", "Of these, the runs added for the analysis of the shells (methods run: r²SCAN) used 3.2 vCPU-minutes.", "Of these, the runs added for the analysis of the band edges (methods run: r²SCAN) used 3.5 vCPU-minutes.", "A calculation may also rest on runs that weren't added for it."]}}